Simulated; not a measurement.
{"formula": "Na3Mn2US6", "space_group": "C2/m", "property": "band gap", "method": {"name": "HSE06, without phonons or spin–orbit coupling", "program": "dft", "known_error": "We have no test on such magnets, and in our tests on four magnetic dioxides of actinides HSE06 missed the measured gap by 0.3 eV on average."}, "notes": ["The least direct gap is taken within one spin.", "Spin–orbit coupling, which is left out, splits a partly filled f shell, and may change this gap markedly.", "Coordinates of k are in the reciprocal axes of the conventional cell.", "The remaining notes are on the crystal's structure and ground state.", "A partly filled 5f shell has several states in r²SCAN, and a calculation can end in one that is up to 0.1 eV per atom above the lowest, with another gap and another ranking of the magnetic orders.", "The ground state's moments on uranium are the spins alone, without the orbital moments that spin–orbit coupling brings. The real moments on uranium, and their order, may be quite different, or they may vanish.", "r²SCAN puts the filled 5f levels of uranium too high and the empty ones too low, so the real gap may be much wider than r²SCAN's.", "r²SCAN can choose the wrong magnetic order, or give one to a crystal that really has none."], "caution": "The crystal's structure or ground state is in some doubt; see the notes after the results.", "values": {"band_gap_eV": 2.2, "gap_type": "indirect", "valence_top_at": "zone-boundary point k = (0, 1, 0)", "conduction_bottom_at": "zone-boundary point k = (0, 0, 0.5)", "least_direct_gap_eV": 2.26, "least_direct_gap_at": "zone-boundary point k = (0, 1, 0)", "band_gap_with_spin_orbit_eV": null}, "structure": {"cell": {"a": 6.548, "b": 11.342, "c": 6.959, "beta": 108.25}, "sites": [["Na", "2a", 0, 0, 0], ["Na", "4g", 0, 0.3325, 0], ["Mn", "4h", 0, 0.1666, 0.5], ["U", "2d", 0, 0.5, 0.5], ["S", "4i", 0.2381, 0, 0.7194], ["S", "8j", 0.2407, 0.3324, 0.7198]], "relaxed_in": "r²SCAN", "starting_structure": "a calculated one from the Alexandria database"}, "ground_state": {"method": "r²SCAN", "program": "dft", "energy_above_hull_meV_per_atom": 0, "band_gap_eV": 1.23, "band_gap_with_spin_orbit_eV": 1.11, "magnetic_order": "ferrimagnetic", "kind_of_order_is_decided_in_this_method": false}, "notes_on_the_results": {"notes": ["Both edges belong to the majority spin.", "HSE06 with spin–orbit coupling isn't set up here for magnets. The change that the coupling makes in r²SCAN would leave a gap of 2.08 eV, but what it does to this partly filled shell there needn't hold in HSE06.", "The remaining notes are on the crystal's structure and ground state.", "The magnetic order is undecided, since the lowest states are too close to rank with confidence.", "The gap depends on the order: in r²SCAN and on the same k-points, another state, with opposed spins and no net moment, has a gap that is 0.05 eV wider."]}, "run_times": {"this_property": ["HSE06 single point with band energies, 2 runs (12 atoms, 30 k-points, bands at 9 k-points, spin-polarised): 6.3 to 6.7 min each on 16 vCPUs (Intel Xeon).", "PBEsol+U single point, 2 runs (12 atoms, 18 k-points, spin-polarised): 19 to 21 s each on 4 vCPUs (Intel Xeon).", "PBEsol+U search for the lowest filling of the orbitals (12 atoms, 18 k-points, spin-polarised, light settings): 54 s on 4 vCPUs (Intel Xeon).", "Together these used 3.6 vCPU-hours."]}}